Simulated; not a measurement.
{"formula": "La3Te4", "space_group": "I-43d", "property": "relaxed structure and formation energy", "method": {"name": "r²SCAN+rVV10", "program": "dft", "known_error": "On compounds with a large volume per atom in our tests, it missed measured formation enthalpies by 0.06 eV per atom and volumes by 1.7% on average. Its competing phases and elements may have used any of our builds. Put on one zero, their energies agreed within 0.13 meV per atom in nine of ten, but about one magnetic run in fifty ended in another state."}, "notes": ["The values with spin–orbit coupling rest on a further run, with no atom moved. All the others leave it out.", "The hull is built from a list of measured and predicted phases of these elements, in the same method. Most of those were relaxed by a learned potential and then loosely by DFT, which in a few left the potential's cell as it was.", "The states at the Fermi level are averaged over about 0.1 eV.", "The formation energy is relative to double hcp La and trigonal Te.", "Our list of phases has no other structure of this formula, so none was compared."], "values": {"formation_energy_eV_per_atom": -1.871, "energy_above_hull_meV_per_atom": 1, "cohesive_energy_eV_per_atom": 5.11, "band_gap_eV": 0.0, "states_at_fermi_level_per_eV_per_atom": 0.89, "unenhanced_sommerfeld_coefficient_mJ_per_K2_per_mol_of_atoms": 2.09, "density_g_per_cm3": 6.84, "volume_Å3_per_atom": 32.16, "magnetic_order": "none", "formation_energy_with_spin_orbit_eV_per_atom": -1.864, "band_gap_with_spin_orbit_eV": 0.0, "states_at_fermi_level_with_spin_orbit_per_eV_per_atom": 0.88, "dimensions_of_bonding": 3, "is_polar": false, "nearest_neighbours_Å": {"La–Te": 3.26}, "neighbours": {"La": "8 Te (4 at 3.26 and 4 at 3.43 Å)", "Te": "6 La (3 at 3.26 and 3 at 3.43 Å)"}, "lowest_mixture_of_other_formulas": [{"formula": "La2Te3", "space_group": "Pnma", "share_of_atoms": 0.714, "formation_energy_eV_per_atom": -1.885, "structure_is_by_analogy": true}, {"formula": "LaTe", "space_group": "Fm-3m", "share_of_atoms": 0.286, "formation_energy_eV_per_atom": -1.842, "structure_is_from": "the Materials Project"}], "energy_above_that_mixture_meV_per_atom": 1}, "measured": ["Measured at an unlisted temperature: a = 9.619 Å (Inorganic Materials (USSR) 1, 943, 1965; COD 1537887). The relaxed volume is 1.2% larger. In the measured cell, the relaxed fractional coordinates put every atom within 0.13 Å of its measured place.", "Measured: volume 31.88 Å³/atom (diffraction)."], "structure": {"cell": {"a": 9.657}, "sites": [["La", "12a", 0.375, 0, 0.25], ["Te", "16c", 0.0755, 0.0755, 0.0755]], "relaxed_in": "r²SCAN+rVV10", "before_relaxation": {"source": "a measured one from the Crystallography Open Database", "space_group": "I-43d", "cell": {"a": 9.619}, "sites": [["La", "12a", 0.375, 0, 0.25], ["Te", "16c", 0.083, 0.083, 0.083]]}}, "notes_on_the_results": {"notes": ["DFT reaches this structure both by itself and after a learned potential has taken the relaxation's first steps. No distortion of lower symmetry was looked for, except any that an order of spins or orbitals brings, so the crystal may be unstable against one.", "Through its 8 Te, La shares faces with 8 La, edges with 4 La, and corners with 8 La.", "The relaxed crystal is itself among the listed phases, one from the Materials Project, and the Materials Project or the COD lists a sample in its space group.", "No lower state came from starting with parallel or opposed spins."]}, "run_times": {"relaxation_and_ground_state": ["r²SCAN+rVV10 single point, 6 runs (14 atoms): from 10 s (5×5×5 k-mesh, light settings) to 19 s (6×6×6 k-mesh) on 4 vCPUs (AMD EPYC), summing to 80 s.", "r²SCAN+rVV10 single point, 7 runs (spin-polarised, light settings): from 9 s (14 atoms, 5×5×5 k-mesh) to 74 s (28 atoms, 64 k-points) on 16 vCPUs, summing to 4.0 min.", "r²SCAN+rVV10 relaxation (14 atoms, 5×5×5 k-mesh, 5 steps): 17 s on 16 vCPUs (AMD EPYC).", "r²SCAN+rVV10 relaxation (14 atoms, 32 k-points, 4 steps): 12 s on 4 vCPUs (AMD EPYC).", "r²SCAN+rVV10 single point with band energies (14 atoms, 5×5×5 k-mesh, bands at 29 k-points): 14 s on 16 vCPUs (AMD EPYC).", "r²SCAN+rVV10 single point with density of states (14 atoms, 4×4×4 k-mesh, 8×8×8 k-mesh for the density of states): 9 s on 16 vCPUs (AMD EPYC).", "r²SCAN+rVV10+SOC single point with density of states (14 atoms, 4×4×4 k-mesh, 8×8×8 k-mesh for the density of states): 43 s on 16 vCPUs (AMD EPYC).", "Together these used 93 vCPU-minutes."]}}